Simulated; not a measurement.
{"formula": "Y3RuAg2", "space_group": "P4/mmm", "property": "relaxed structure and formation energy", "method": {"name": "r²SCAN", "program": "dft", "known_error": "On alloys and other crystals with few anions or none in our tests, it missed measured formation enthalpies by 0.05 eV per atom and volumes by 1.5% on average. Its competing phases and elements may have used any of our builds. Put on one zero, their energies agreed within 0.13 meV per atom in nine of ten, but about one magnetic run in fifty ended in another state."}, "notes": ["A learned potential took the relaxation's first steps, and DFT finished it. No distortion of lower symmetry was looked for, except any that an order of spins or orbitals brings, so the crystal may be unstable against one.", "The hull is built from a list of measured and predicted phases of these elements, in the same method. Most of those were relaxed by a learned potential and then loosely by DFT, which in a few left the potential's cell as it was.", "In our tests the cohesive energies of 22 transition metals missed by 0.4 eV per atom on average, and a compound carries its elements' errors in proportion.", "The states at the Fermi level are averaged over about 0.1 eV.", "A label such as Y1 counts that element's sites, in the structure's order.", "The formation energy is relative to hcp Y (ferromagnetic in r²SCAN, unlike the real metal; the moments lower that metal by about 40 meV per Y atom), hcp Ru and fcc Ag.", "Our list of phases has no other structure of this formula, so none was compared."], "structure": {"cell": {"a": 3.495, "c": 10.963}, "sites": [["Y", "1a", 0, 0, 0], ["Y", "2g", 0, 0, 0.3506], ["Ru", "1d", 0.5, 0.5, 0.5], ["Ag", "2h", 0.5, 0.5, 0.1728]], "relaxed_in": "r²SCAN", "before_relaxation": {"source": "a calculated one from the Alexandria database", "space_group": "P4/mmm", "cell": {"a": 3.516, "c": 11.012}, "sites": [["Y", "1a", 0, 0, 0], ["Y", "2g", 0, 0, 0.3497], ["Ru", "1d", 0.5, 0.5, 0.5], ["Ag", "2h", 0.5, 0.5, 0.1715]]}}, "values": {"formation_energy_eV_per_atom": -0.361, "energy_above_hull_meV_per_atom": 10, "cohesive_energy_eV_per_atom": 4.43, "band_gap_eV": 0.0, "states_at_fermi_level_per_eV_per_atom": 0.62, "unenhanced_sommerfeld_coefficient_mJ_per_K2_per_mol_of_atoms": 1.47, "density_g_per_cm3": 7.24, "volume_Å3_per_atom": 22.32, "magnetic_order": "none", "dimensions_of_bonding": 3, "is_polar": false, "nearest_neighbours_Å": {"Y–Ru": 2.96, "Y–Ag": 3.11}, "neighbours": {"Y1": "8 Ag at 3.11 Å and 4 Y at 3.49 Å", "Y2": "4 Ru at 2.96 Å, 4 Ag at 3.15 Å and 5 Y (1 at 3.28 and 4 at 3.49 Å)", "Ru": "8 Y at 2.96 Å, 4 Ru at 3.49 Å and 2 Ag at 3.59 Å", "Ag": "8 Y (4 at 3.11 and 4 at 3.15 Å), 4 Ag at 3.49 Å and 1 Ru at 3.59 Å"}, "lowest_mixture_of_other_formulas": [{"formula": "Y2RuAg", "space_group": "P4/mmm", "share_of_atoms": 0.667, "formation_energy_eV_per_atom": -0.395, "structure_is_from": "OQMD"}, {"formula": "YAg", "space_group": "Pm-3m", "share_of_atoms": 0.333, "formation_energy_eV_per_atom": -0.323, "structure_is_from": "the Materials Project"}], "energy_above_that_mixture_meV_per_atom": 10}, "notes_on_the_results": {"notes": ["No lower state came from starting with parallel or opposed spins."]}, "run_times": {"relaxation_and_ground_state": ["The learned potential PET-MAD, first guess at the structure, which DFT may not use (6 atoms): 14 s on 4 vCPUs (AMD EPYC).", "r²SCAN single point, 10 runs: from 7 s (6 atoms, 256 k-points, light settings) to 22 s (12 atoms, 128 k-points, spin-polarised, light settings) on 4 vCPUs (AMD EPYC), summing to 2.3 min.", "r²SCAN relaxation (6 atoms, 288 k-points, 5 steps): 16 s on 4 vCPUs (AMD EPYC).", "r²SCAN single point with band energies (6 atoms, 324 k-points, bands at 175 k-points): 15 s on 4 vCPUs (AMD EPYC).", "Together these used 12 vCPU-minutes."]}}